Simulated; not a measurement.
{"formula": "H4B2O4", "space_group": "P2_1/c", "property": "relaxed structure and ground state", "method": {"name": "B3LYP", "program": "dft", "in_general": "The crystal is relaxed with density functional theory in a plane-wave PAW code, using B3LYP, a hybrid functional that was fitted to molecules, with a fifth of exact exchange, with spin. DFT starts from a learned potential's guess (PET-MAD or PET-OMat) where that lies near the starting structure, and from the starting structure too where the guess goes far. A few collinear magnetic orders are tried wherever a moment survives, and the relaxation keeps the starting symmetry unless such an order lowers it. All this is at 0 K, for perfectly ordered crystals, without zero-point energy, spin–orbit coupling, a Hubbard U or long-range dispersion forces. Here r²SCAN relaxes each crystal first and searches its magnetic orders. B3LYP then relaxes it again on a coarser k-mesh, and its energy is corrected to the usual mesh by the change that r²SCAN shows between the two. In HSE06, where we tested it, that leaves an error of about 2 meV per atom in an insulator, and up to 20 in a metal. Where both functionals give a crystal no moments and a gap of over 0.15 eV, and r²SCAN shows that the coarser mesh displaces its structure, that is corrected in the same way."}, "notes": ["Its formula, as written here, counts as 2 formula units."], "caution": "Some of these results are doubtful; see the notes after them.", "values": {"volume_Å3_per_atom": 19.72, "density_g_per_cm3": 0.75, "formation_energy_eV_per_atom": -1.466, "band_gap_eV": 7.0, "least_direct_gap_eV": 7.01, "magnetic_order": "none"}, "structure": {"cell": {"a": 14.751, "b": 7.714, "c": 13.317, "beta": 148.63}, "sites": [["H", "4e", 0.062, 0.2046, 0.062], ["H", "4e", 0.2046, 0.562, 0.7046], ["H", "4e", 0.3359, 0.6168, 0.3358], ["H", "4e", 0.3832, 0.1641, 0.8832], ["B", "4e", 0.0821, 0.576, 0.0821], ["B", "4e", 0.424, 0.0821, 0.424], ["O", "4e", 0.0565, 0.7485, 0.5565], ["O", "4e", 0.2485, 0.0565, 0.2485], ["O", "4e", 0.2509, 0.5221, 0.2509], ["O", "4e", 0.4779, 0.2491, 0.9779]], "relaxed_in": "B3LYP", "starting_structure": "a measured one from the Crystallography Open Database", "before_relaxation": {"space_group": "P2_1/c", "cell": {"a": 7.409, "b": 7.666, "c": 7.042, "beta": 116.04}, "sites": [["H", "4e", 0.048, 0.211, 0.042], ["H", "4e", 0.208, 0.546, 0.708], ["H", "4e", 0.328, 0.605, 0.334], ["H", "4e", 0.392, 0.176, 0.901], ["B", "4e", 0.08, 0.5763, 0.0839], ["B", "4e", 0.4235, 0.0816, 0.4243], ["O", "4e", 0.0537, 0.7468, 0.5591], ["O", "4e", 0.2462, 0.0551, 0.2479], ["O", "4e", 0.2498, 0.5226, 0.2543], ["O", "4e", 0.4758, 0.2485, 0.9797]]}}, "measured": ["The calculation began from the structure of COD 7050579 (Baber et al., New Journal of Chemistry, 2003, doi:10.1039/b302496m)."], "notes_on_the_results": {"notes": ["Relaxed H₄B₂O₄ (its formula unit is taken as H₂BO₂): space group P2_1/c, 40 atoms in the primitive cell, 19.72 Å³ per atom, 0.75 g/cm³", "Neighbours: H1, H2, H3 and H4 have 1 O at 0.97 to 0.98 Å, and face 1 O at 1.76 to 1.84 Å (O–H···O 162 to 167°). B1 and B2 have 2 O at 1.37 Å (116° apart) and 1 B at 1.73 Å. O1, O2, O3 and O4 have 1 H at 0.97 to 0.98 Å and 1 B at 1.37 Å.", "The strongest bonds, judged by their lengths, form separate H₄B₂O₄ groups, and the shortest contact between those is H–O at 1.76 Å. Between atoms other than H it is O–O at 2.73 Å.", "DFT ends in this structure both from the starting structure and from a learned potential's guess. Those two relaxations were in r²SCAN, from whose result B3LYP went on.", "Formation energy: −1.466 eV per atom, from H₂ molecules, α-rhombohedral B (space group R-3m) and O₂ molecules.", "Magnetism: no moments.", "r²SCAN had relaxed the crystal to 8.96 Å³ per atom.", "Band gap (B3LYP): 7.00 eV, indirect, from a point near k = (0.11, 0.22, 0) to Γ. At their nearest, the two edges' k-points lie 0.20 Å⁻¹ apart. The least direct gap is 7.01 eV, at Γ. On this structure r²SCAN's gap is 5.55 eV, and its least direct gap is 5.57 eV. Here k is in the reciprocal axes of the conventional cell."], "on_the_method": {"caveats": ["Its layers, chains or molecules are all but unbound in this functional, so its volume probably depends on where the relaxation stopped."]}}, "run_times": {"this_calculation": ["The learned potential PET-MAD, first guess at the structure, which DFT may not use (40 atoms): 18 s on 4 vCPUs (AMD EPYC).", "r²SCAN single point, 3 runs (40 atoms): from 6 s (36 k-points, spin-polarised) to 8 s (60 k-points) on 16 vCPUs (AMD EPYC), summing to 20 s.", "r²SCAN single point (40 atoms, 4 k-points): 10 s on 4 vCPUs (Intel Xeon).", "r²SCAN relaxation, 4 runs (40 atoms): from 5 s (16 k-points, 7 steps) to 10 s (36 k-points, 11 steps) on 16 vCPUs (AMD EPYC), summing to 27 s.", "B3LYP relaxation, 2 runs (40 atoms): 17 s (4 k-points, 2 steps) and 3.4 min (8 k-points, 29 steps) on 16 vCPUs (AMD EPYC).", "r²SCAN single point with band energies, 2 runs (40 atoms, 12 k-points): 7 s (bands at 20 k-points) and 8 s (bands at 43 k-points) on 16 vCPUs (AMD EPYC).", "B3LYP single point with band energies (40 atoms, 8 k-points, bands at 1 k-point): 27 s on 32 vCPUs (AMD EPYC).", "Together these used 92 vCPU-minutes."]}}